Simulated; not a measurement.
{"formula": "ScCoNiIn", "space_group": "F-43m", "property": "Bader charges", "method": {"name": "r²SCAN, with Bader's analysis of the density", "program": "our DFT code", "known_error": "In our tests on over 100 crystals, our DFT code's and VASP's mean charges of an element differed by 0.01 e in the median, and by about 0.3 e at most, in perchlorates, where our DFT code's match a calculation with all the electrons."}, "notes": ["A Bader charge is not an oxidation state: in a salt it's usually smaller, and in an alloy it also counts how the atoms share the space.", "Our own script averages the atoms' charges, and gives any maximum of the density on a bond between two like atoms of a non-metal or metalloid to those atoms.", "Electrons between the atoms, as in an electride, count as an atom's unless the density has a maximum there.", "The remaining notes are on the crystal's structure and ground state.", "r²SCAN puts the magnetic metals Cr, Fe and Co too low in energy beside many of their compounds, so one that has been made can seem unstable, most of all where that element is among its competing phases.", "r²SCAN can give a metal moments that are too large, or that the real one lacks, and can choose the wrong order."], "caution": "The crystal's structure or ground state is in some doubt; see the notes after the results.", "values": {"mean_charges_e": {"Sc": 1.5, "Co": -0.56, "Ni": -0.84, "In": -0.1}, "mean_basin_volumes_Å3": {"Sc": 10.3, "Co": 15.8, "Ni": 16.4, "In": 18.5}}, "structure": {"cell": {"a": 6.25}, "sites": [["Sc", "4a", 0, 0, 0], ["Co", "4c", 0.25, 0.25, 0.25], ["Ni", "4d", 0.75, 0.75, 0.75], ["In", "4b", 0.5, 0.5, 0.5]], "relaxed_in": "r²SCAN", "starting_structure": "a calculated one from the Open Quantum Materials Database"}, "ground_state": {"method": "r²SCAN", "program": "our DFT code", "energy_above_hull_meV_per_atom": 23, "magnetic_order": "antiferromagnetic"}, "notes_on_the_results": {"notes": ["The remaining notes are on the crystal's structure and ground state.", "In its magnetic order, a distortion strains the crystal by up to 0.2%, which is averaged out in the structure that is given."]}, "run_times": {"this_property": ["Our DFT code, r²SCAN single point with Bader charges (8 atoms, 720 k-points, spin-polarised): 77 s on 4 vCPUs (AMD EPYC)."]}}